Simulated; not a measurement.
{"formula": "BaCa2MgSi2O8", "space_group": "P-3", "property": "relaxed structure and formation energy", "method": {"name": "r²SCAN", "program": "dft", "known_error": "On oxides and halides in our tests, it missed measured formation enthalpies by 0.07 eV per atom and volumes by 1% on average. Its competing phases and elements may have used any of our builds. Put on one zero, their energies agreed within 0.13 meV per atom in nine of ten, but about one magnetic run in fifty ended in another state."}, "notes": ["A learned potential took the relaxation's first steps, and DFT finished it. No distortion of lower symmetry was looked for, except any that an order of spins or orbitals brings, so the crystal may be unstable against one.", "The hull is built from a list of measured and predicted phases of these elements, in the same method. Most of those were relaxed by a learned potential and then loosely by DFT, which in a few left the potential's cell as it was.", "A label such as O1 counts that element's sites, in the structure's order.", "The gap in r²SCAN is typically 20 to 30% too narrow, by our tests."], "caution": "Some of these results are doubtful; see the notes after them.", "values": {"formation_energy_eV_per_atom": -3.267, "energy_above_hull_meV_per_atom": 0, "cohesive_energy_eV_per_atom": 6.12, "band_gap_eV": 6.01, "gap_is_direct": false, "least_direct_gap_eV": 6.12, "density_g_per_cm3": 4.08, "volume_Å3_per_atom": 12.38, "magnetic_order": "none", "dimensions_of_bonding": 3, "is_polar": false, "nearest_neighbours_Å": {"Si–O": 1.6, "Mg–O": 2.07, "Ca–O": 2.26, "Ba–O": 2.79}, "neighbours": {"Ba": "12 O (6 at 2.79 and 6 at 3.13 Å)", "Ca": "7 O (1 at 2.26, 3 at 2.39 and 3 at 2.73 Å) [3 more O at 3.05 Å]", "Mg": "6 O at 2.07 Å [MgO₆ octahedron]", "Si": "4 O (1 at 1.60 and 3 at 1.64 Å) [SiO₄ tetrahedron, angles 105 to 114°]", "O1": "1 Si at 1.60 Å, 1 Ca at 2.26 Å and 3 Ba at 3.13 Å", "O2": "1 Si at 1.64 Å, 1 Mg at 2.07 Å, 2 Ca at 2.39 and 2.73 Å and 1 Ba at 2.79 Å"}, "shortest_distances_of_other_pairs_Å": {"Ca–Si": 2.94, "Ca–Mg": 3.31, "Ba–Mg": 3.4, "Ba–Si": 3.49, "Mg–Si": 3.64, "Ca–Ca": 3.81, "Ba–Ca": 3.9}, "lowest_mixture_of_other_formulas": [{"formula": "CaMgSiO4", "space_group": "Pnma", "share_of_atoms": 0.5, "formation_energy_eV_per_atom": -3.217, "structure_is_from": "the Materials Project"}, {"formula": "Ba3CaSi2O8", "space_group": "P-3m1", "share_of_atoms": 0.333, "formation_energy_eV_per_atom": -3.288, "structure_is_from": "Alexandria"}, {"formula": "Ca2SiO4", "space_group": "Pnma", "share_of_atoms": 0.167, "formation_energy_eV_per_atom": -3.327, "structure_is_from": "the Materials Project"}], "energy_above_that_mixture_meV_per_atom": -8}, "measured": ["Measured at an unlisted temperature: a = 5.427 Å and c = 6.795 Å (Park et al., Journal of Solid State Chemistry 184, 1566, 2011; COD 1544333). The relaxed volume is the same. In the measured cell, the relaxed fractional coordinates put every atom within 0.04 Å of its measured place.", "Measured: volume 12.38 Å³/atom (diffraction)."], "structure": {"cell": {"a": 5.425, "c": 6.8}, "sites": [["Ba", "1a", 0, 0, 0], ["Ca", "2d", "1/3", "2/3", 0.3407], ["Mg", "1b", 0, 0, 0.5], ["Si", "2d", "1/3", "2/3", 0.7727], ["O", "2d", "1/3", "2/3", 0.0085], ["O", "6g", 0.1163, 0.3544, 0.6752]], "relaxed_in": "r²SCAN", "before_relaxation": {"source": "a measured one from the Crystallography Open Database", "space_group": "P-3", "cell": {"a": 5.427, "c": 6.795}, "sites": [["Ba", "1a", 0, 0, 0], ["Ca", "2d", "1/3", "2/3", 0.3402], ["Mg", "1b", 0, 0, 0.5], ["Si", "2d", "1/3", "2/3", 0.7739], ["O", "2d", "1/3", "2/3", 0.0096], ["O", "6g", 0.1221, 0.3538, 0.6765]]}}, "notes_on_the_results": {"notes": ["Through its 12 O, Ba shares faces with 2 Mg, edges with 6 Ba, 6 Ca and 6 Si, and corners with 6 Ca. Through its 7 O, Ca shares a face with 1 Si, edges with 3 Ba, 3 Ca and 3 Mg, and corners with 3 Ba and 4 Si. Through its 6 O, Mg shares faces with 2 Ba, edges with 6 Ca, and corners with 6 Si. Through its 4 O, Si shares a face with 1 Ca, edges with 3 Ba, and corners with 4 Ca and 3 Mg.", "The formation energy is relative to bcc Ba, fcc Ca, hcp Mg, diamond Si and O₂ molecules.", "Learned potentials relaxed some other structures of this formula and put them higher, and DFT didn't calculate them, so one may still be lower. The nearest is in space group P-3m1, and is estimated to lie about 15 meV per atom higher.", "The relaxed crystal is itself among the listed phases, one from the Materials Project, and the Materials Project or the COD lists a sample in its space group.", "No moments survive from a start with parallel spins.", "The band gap is indirect, from a point near k = (0.33, 0.32, 0.04) to Γ. The least direct gap lies at Γ. Here k is in the reciprocal axes of the conventional cell."]}, "run_times": {"relaxation_and_ground_state": ["r²SCAN single point, 2 runs (14 atoms): 12 s (72 k-points, spin-polarised) and 15 s (294 k-points) on 4 vCPUs (AMD EPYC).", "r²SCAN relaxation (14 atoms, 72 k-points, 6 steps): 12 s on 4 vCPUs (AMD EPYC).", "r²SCAN single point with band energies, 3 runs (14 atoms, 72 k-points): from 9 s (bands at 22 k-points) to 11 s (bands at 73 k-points) on 4 vCPUs (AMD EPYC), summing to 29 s.", "Together these used 4.5 vCPU-minutes."]}}